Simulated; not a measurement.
{"formula": "Ca2Ir3Ga", "space_group": "R-3m", "property": "Mössbauer parameters", "of": {"nucleus": "193Ir"}, "method": {"name": "r²SCAN", "program": "dft", "known_error": "These runs use's own PAW data, which differ from the ground state's."}, "notes": ["Spin–orbit coupling is left out, which can move the gradients at and beside Ir. In our tests it moved some heavy elements' by next to nothing, and Bi's in Bi₂Se₃ by over half."], "caution": "The crystal's structure or ground state is in some doubt; see the notes after the results.", "values": {"sites": {"Ir": {"isomer_shift_mm_per_s": 0.66, "quadrupole_splitting_mm_per_s": -4.11, "Vzz_1e21_V_per_m2": -26.3, "asymmetry": 0.27, "Vzz_axis": "at 37° to its shortest bond (to Ga)"}}}, "structure": {"cell": {"a": 5.474, "c": 12.329}, "sites": [["Ca", "6c", 0, 0, 0.3755], ["Ir", "9d", 0.5, 0, 0.5], ["Ga", "3a", 0, 0, 0]], "relaxed_in": "r²SCAN", "starting_structure": "a calculated one from the Alexandria database"}, "ground_state": {"method": "r²SCAN", "program": "dft", "energy_above_hull_meV_per_atom": 18, "magnetic_order": "none"}, "notes_on_the_results": {"notes": ["The parameters are for atoms at rest. Velocities are for the γ ray of 73 keV. The splitting has the sign of eQVzz, for the ground level's tabulated quadrupole moment Q of +751 mb (Stone, IAEA, INDC(NDS)-0833, 2021).", "By Löwdin's projections in the DFT code, Ir's d orbitals hold 8.12 electrons, and dxy + dx²−y² − (dxz + dyz)/2 − dz² is +0.30, with z along the axis of Vzz. These counts move charge from anions to cations, so they compare only between sites with like neighbours, and to about 0.03 electron. A positive imbalance makes Vzz more positive, but uneven p orbitals, which aren't counted, often outweigh it.", "The isomer shift is against Ir metal, from the density at the nucleus by a straight line that is fitted to the measured shifts of 7 sites. So few sites make the known error itself unsure, and five of them are complex ions, which we calculated in salts of our own choice.", "The remaining notes are on the crystal's structure and ground state.", "Spin–orbit coupling takes the ground state's density of states at the Fermi level from 0.65 to 0.85 per eV per atom. So large a change may come from a sharp peak, and is then unreliable."]}, "run_times": {"this_property": ["r²SCAN single point with electric field gradients (6 atoms, 16×16×16 k-mesh): 1.7 min on 4 vCPUs (Intel Xeon).", "r²SCAN single point with electric field gradients on a coarser k-mesh as a check (6 atoms, 12×12×12 k-mesh): 27 s on 4 vCPUs (Intel Xeon).", "r²SCAN single point (6 atoms, 1,024 k-points): 19 s on 4 vCPUs (AMD EPYC).", "Together these used 9.8 vCPU-minutes."]}}